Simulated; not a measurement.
{"formula": "Ti2MoAu2", "space_group": "Cmmm", "property": "plasma frequency and Fermi velocity", "method": {"name": "r²SCAN", "program": "The DFT code and BoltzTraP2 26.3.1", "known_error": "In our tests on 28 metals, its plasma frequencies missed the measured ones by 13% in the median and were mostly too high, most of all in the magnets Fe and FeSn, at 1.7 and 2.6 times the measured."}, "notes": ["BoltzTraP2 interpolated the bands from 983 irreducible k-points. The sums over the Fermi surface are at 300 K, without spin–orbit coupling. The plasma frequency is Drude's, unscreened. All electrons are taken to have one mean free path λ, which isn't calculated. Correlations that make electrons heavier are left out."], "structure": {"cell": {"a": 3.241, "b": 16.728, "c": 3.177}, "sites": [["Ti", "4i", 0, 0.0886, 0], ["Mo", "2c", 0.5, 0, 0.5], ["Au", "4j", 0, 0.318, 0.5]], "relaxed_in": "r²SCAN", "starting_structure": "a calculated one from the Alexandria database"}, "values": {"plasma_frequency_eV": 3.71, "rms_fermi_velocity_1e5_m_per_s": 3.95, "resistivity_times_mean_free_path_1e-16_ohm_m2": 15.9, "lowest_plasma_frequency_eV": 3.13, "highest_plasma_frequency_eV": 4.04, "resistivity_times_mean_free_path_along_best_axis_1e-16_ohm_m2": 14.1, "resistivity_times_mean_free_path_along_worst_axis_1e-16_ohm_m2": 21.0}, "ground_state": {"method": "r²SCAN", "program": "dft", "energy_above_hull_meV_per_atom": 71, "magnetic_order": "none"}, "notes_on_the_results": {"notes": ["The plasma frequency is 4.04 eV along a, 3.89 along c and 3.13 along b, with a root mean square of 3.71. On their own k-mesh, these sums have 0.58 states per eV and atom at the Fermi level.", "The resistivity times λ is 14.1 × 10⁻¹⁶ Ω m² along c, 14.2 along a and 21.0 along b, with a harmonic mean of 15.9."]}, "run_times": {"this_property": ["r²SCAN single point with band energies, 4 runs (5 atoms, 528 k-points): from 11 s (bands at 152 k-points) to 19 s (bands at 320 k-points) on 4 vCPUs (AMD EPYC), summing to 62 s.", "r²SCAN single point with band energies (5 atoms, 528 k-points, bands at 983 k-points): 10 s on 16 vCPUs (AMD EPYC).", "BoltzTraP2, band interpolation and Boltzmann transport, 3 runs (5 atoms, 5 bands): from 6 s (152 irreducible k-points) to 9 s (983 irreducible k-points) on 4 vCPUs (AMD EPYC), summing to 22 s.", "Together these used 8.3 vCPU-minutes."]}}